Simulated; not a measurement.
{"formula": "BaCu3Rh4O12", "space_group": "Im-3", "property": "Bader charges", "method": {"name": "r²SCAN+U (U = 3 eV on Cu), with Bader's analysis of the density", "program": "our DFT code", "known_error": "In our tests on over 100 crystals, our DFT code's and VASP's mean charges of an element differed by 0.01 e in the median, and by about 0.3 e at most, in perchlorates, where our DFT code's match a calculation with all the electrons."}, "notes": ["A Bader charge is not an oxidation state: in a salt it's usually smaller, and in an alloy it also counts how the atoms share the space.", "Our own script averages the atoms' charges, and gives any maximum of the density on a bond between two like atoms of a non-metal or metalloid to those atoms.", "Electrons between the atoms, as in an electride, count as an atom's unless the density has a maximum there.", "The remaining notes are on the crystal's structure and ground state.", "r²SCAN+U can choose the wrong magnetic order, or give one to a crystal that really has none."], "caution": "The crystal's structure or ground state is in some doubt; see the notes after the results.", "values": {"mean_charges_e": {"Ba": 1.55, "Cu": 1.22, "Rh": 1.61, "O": -0.97}, "mean_basin_volumes_Å3": {"Ba": 18.0, "Cu": 9.5, "Rh": 10.8, "O": 10.2}}, "structure": {"cell": {"a": 7.511}, "sites": [["Ba", "2a", 0, 0, 0], ["Cu", "6b", 0, 0.5, 0.5], ["Rh", "8c", 0.25, 0.25, 0.25], ["O", "24g", 0, 0.1813, 0.3142]], "relaxed_in": "r²SCAN+U (U = 3 eV on Cu)", "starting_structure": "a calculated one from the Alexandria database"}, "ground_state": {"method": "r²SCAN+U", "program": "our DFT code", "energy_above_hull_meV_per_atom": 56, "magnetic_order": "ferromagnetic"}, "notes_on_the_results": {"notes": ["The remaining notes are on the crystal's structure and ground state.", "The Rh ions lie on a symmetry axis and, by a rough count from the net moment, may have their d level partly filled, and no run started from a Jahn–Teller distortion that alternates from ion to ion. So r²SCAN+U could have missed a gap that needs such a distortion, or an order of the orbitals or charges.", "The crystal comes out as a metal with its U, which suits insulators: a U favours moments, and an order of charges or orbitals that would open a gap can be missed.", "The ground state leaves out spin–orbit coupling, which is strong on Rh, and can change or remove the moments, and with them the order and any gap."]}, "run_times": {"this_property": ["Our DFT code, r²SCAN+U single point with Bader charges (20 atoms, 8×8×8 k-mesh, spin-polarised): 41 s on 16 vCPUs (Intel Xeon)."]}}